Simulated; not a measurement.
{"formula": "Ba8Bi4OF2", "space_group": "I4/mmm", "property": "phonon spectrum", "method": {"name": "harmonic phonons by finite displacements in r²SCAN+rVV10", "program": "Our DFT code for the forces and phonopy 4.13 for the interpolation, with our own scripts for the force constants and sums", "known_error": "In our tests of r²SCAN, 11 of 136 crystals with a measured structure had an imaginary mode, and in 7 crystals whose lowest mode was at 20i to 73i cm⁻¹, VASP's lay within 9 cm⁻¹ of it."}, "notes": ["The force constants are from frozen waves at 4 distinct wavevectors, on a superlattice that is at least 10 Å across.", "The LO–TO splitting is from Born charges and ε∞ found by perturbation theory in our DFT code with r²SCAN.", "The optical frequencies at Γ are without the shift of the longitudinal modes.", "The zone's boundary is listed only where a wave doubles the cell.", "The dispersion's lines are in the reciprocal axes of the conventional cell, and run from Γ up to the wave that doubles the primitive cell. A point with * is interpolated, which is least sure for the lowest branches, and can make a real mode imaginary. At ζ = 0 the longitudinal modes have their shift for that direction. A mode with * that lies below the lowest calculated one may be the interpolation's own error.", "A negative frequency is an imaginary one.", "Wavevectors q are in the reciprocal axes of the conventional cell.", "The vibrations are calculated without spin–orbit coupling, which can shift them with such heavy atoms.", "The remaining notes are on the crystal's structure and ground state.", "Without spin–orbit coupling, the gap in r²SCAN+rVV10 of a compound of Pb, Bi or Po can be far wider than the real one, as it is in PbTe and Bi₂Te₃.", "With spin–orbit coupling a gap in r²SCAN+rVV10 is usually too narrow, so it needn't be nearer the real one than the gap without."], "caution": "Some of these results are doubtful; see the notes after them.", "values": {"has_imaginary_modes": true, "most_imaginary_frequency_cm-1": -84, "most_imaginary_at": "q = (1/2, 0, 1/2)", "highest_frequency_cm-1": 362, "optical_frequencies_at_gamma_cm-1": [-82, 22, 22, 32, 32, 44, 46, 46, 53, 54, 55, 55, 57, 62, 62, 63, 63, 66, 66, 70, 70, 74, 74, 78, 83, 86, 87, 105, 105, 106, 106, 113, 124, 148, 181, 181, 186, 186, 214, 214, 246, 265], "highest_longitudinal_frequency_at_gamma_cm-1": 281, "frequencies_at_zone_boundary_cm-1": {"q = (1/2, 0, 1/2)": [-84, 46, 46, 48, 48, 49, 50, 52, 53, 54, 54, 56, 60, 62, 62, 63, 67, 67, 68, 71, 72, 75, 79, 84, 84, 85, 85, 85, 94, 97, 98, 102, 102, 117, 119, 119, 134, 185, 185, 206, 206, 232, 246, 246, 361], "q = (0, 0, 1)": [-59, 13, 13, 14, 14, 27, 32, 35, 35, 44, 44, 44, 54, 58, 58, 59, 59, 65, 65, 65, 65, 70, 70, 73, 74, 74, 74, 81, 87, 105, 105, 106, 106, 106, 113, 125, 157, 181, 181, 186, 186, 214, 214, 246, 281], "q = (1/2, 1/2, 0)": [-50, 41, 43, 45, 45, 49, 51, 52, 53, 54, 54, 56, 56, 59, 60, 60, 60, 61, 62, 64, 66, 66, 68, 73, 73, 77, 78, 81, 90, 90, 95, 96, 120, 123, 142, 143, 165, 188, 188, 212, 212, 243, 243, 362, 362]}, "dispersion_cm-1": {"(ζ, 0, 0)": {"ζ = 0": [-82, 0, 0, 0, 22, 22, 32, 32, 44, 46, 46, 53, 54, 55, 56, 57, 62, 62, 63, 63, 66, 70, 70, 74, 74, 78, 83, 85, 86, 87, 105, 106, 106, 111, 113, 124, 148, 181, 186, 186, 190, 214, 242, 246, 265], "ζ = 1/2*": [-84, 45, 46, 48, 48, 50, 50, 52, 53, 54, 54, 56, 60, 61, 62, 63, 66, 68, 68, 71, 72, 75, 78, 83, 85, 85, 85, 85, 94, 97, 98, 102, 102, 117, 119, 119, 134, 185, 185, 206, 206, 232, 246, 246, 361], "ζ = 3/4*": [-87, 31, 32, 33, 34, 42, 46, 46, 50, 50, 52, 52, 57, 59, 59, 60, 65, 67, 68, 68, 70, 71, 73, 73, 79, 79, 82, 84, 94, 100, 101, 102, 107, 112, 121, 123, 134, 183, 186, 192, 209, 223, 246, 251, 309], "ζ = 1": [-59, 13, 13, 14, 14, 27, 32, 35, 35, 44, 44, 44, 54, 58, 58, 59, 59, 65, 65, 65, 65, 70, 70, 73, 74, 74, 74, 81, 87, 105, 105, 106, 106, 106, 113, 125, 157, 181, 181, 186, 186, 214, 214, 246, 281]}, "(ζ, ζ, 0)": {"ζ = 0": [-82, 0, 0, 0, 22, 22, 32, 32, 44, 46, 46, 53, 54, 55, 56, 57, 62, 62, 63, 63, 66, 70, 70, 74, 74, 78, 83, 85, 86, 87, 105, 106, 106, 111, 113, 124, 148, 181, 186, 186, 190, 214, 242, 246, 265], "ζ = 1/8*": [-86, 19, 19, 30, 36, 36, 37, 38, 43, 48, 49, 52, 57, 58, 59, 62, 64, 64, 65, 66, 68, 71, 72, 73, 77, 78, 84, 86, 87, 94, 102, 104, 108, 113, 119, 121, 140, 182, 186, 189, 204, 238, 246, 255, 267], "ζ = 1/4*": [-79, 33, 35, 42, 42, 44, 45, 48, 50, 54, 57, 58, 58, 60, 60, 61, 63, 67, 67, 67, 70, 71, 72, 77, 82, 84, 85, 87, 89, 93, 94, 107, 109, 115, 126, 129, 139, 185, 187, 198, 212, 245, 247, 294, 313], "ζ = 1/2": [-50, 41, 43, 45, 45, 49, 51, 52, 53, 54, 54, 56, 56, 59, 60, 60, 60, 61, 62, 64, 66, 66, 68, 73, 73, 77, 78, 81, 90, 90, 95, 96, 120, 123, 142, 143, 165, 188, 188, 212, 212, 243, 243, 362, 362]}, "(0, 0, ζ)": {"ζ = 0": [-59, 0, 0, 0, 22, 22, 32, 32, 44, 46, 46, 54, 54, 55, 55, 57, 62, 62, 63, 63, 66, 66, 70, 70, 74, 74, 78, 84, 87, 105, 105, 106, 106, 107, 113, 124, 157, 181, 181, 186, 186, 214, 214, 246, 281], "ζ = 1/2*": [-59, 7, 7, 15, 19, 19, 34, 34, 43, 44, 45, 45, 54, 56, 56, 60, 60, 64, 64, 66, 66, 66, 70, 70, 74, 74, 77, 82, 87, 105, 105, 106, 106, 106, 113, 124, 157, 181, 181, 186, 186, 214, 214, 246, 281], "ζ = 11/12*": [-59, 12, 12, 15, 15, 26, 33, 35, 35, 44, 44, 44, 54, 58, 58, 59, 59, 65, 65, 65, 65, 70, 70, 72, 74, 74, 74, 81, 87, 105, 105, 106, 106, 106, 113, 125, 157, 181, 181, 186, 186, 214, 214, 246, 281], "ζ = 1": [-59, 13, 13, 14, 14, 27, 32, 35, 35, 44, 44, 44, 54, 58, 58, 59, 59, 65, 65, 65, 65, 70, 70, 73, 74, 74, 74, 81, 87, 105, 105, 106, 106, 106, 113, 125, 157, 181, 181, 186, 186, 214, 214, 246, 281]}}, "density_of_states": {"bin_width_cm-1": 20, "percent_of_modes": [0, 4, 24, 25, 12, 7, 5, 1, 0, 6, 3, 1, 5, 0, 0, 0, 0, 1, 0], "percent_imaginary": 2.2}, "mean_frequency_cm-1": null, "zero_point_energy_meV_per_atom": null, "vibrational_entropy_J_per_K_mol_atoms": null, "isochoric_heat_capacity_J_per_K_mol_atoms": null}, "structure": {"cell": {"a": 5.23, "c": 38.302}, "sites": [["Ba", "4c", 0, 0.5, 0], ["Ba", "4d", 0, 0.5, 0.25], ["Ba", "4e", 0, 0, 0.0836], ["Ba", "4e", 0, 0, 0.3404], ["Bi", "4e", 0, 0, 0.1787], ["Bi", "4e", 0, 0, 0.4329], ["O", "2a", 0, 0, 0], ["F", "4e", 0, 0, 0.2714]], "relaxed_in": "r²SCAN+rVV10", "starting_structure": "a calculated one, made by putting other elements into a structure from the Materials Project or the Crystallography Open Database and relaxing it with the learned potential PET-OMat"}, "ground_state": {"method": "r²SCAN+rVV10", "program": "our DFT code", "energy_above_hull_meV_per_atom": 7, "magnetic_order": "none"}, "notes_on_the_results": {"notes": ["There are imaginary modes at 4 of the 4 wavevectors that were calculated. The lowest calculated mode is 84i cm⁻¹ at q = (1/2, 0, 1/2). It has 59% of its kinetic energy on O and 35% on Ba, and moves the atoms mostly along c. O moves furthest. So the crystal would distort at 0 K, unless zero-point motion prevents it. Heat can make such a structure stable, which harmonic phonons can't show.", "The sums over the modes don't count as values, since they need every mode to be real. With every imaginary mode, which is 2.2% of all, taken as a real one of the same size, the sums over the zone give a mean frequency of 102 cm⁻¹, a zero-point energy of 18.9 meV per atom, and at 298 K an entropy of 47.6 and a heat capacity of 24.2 J/(K·mol of atoms). The lowest gap in the spectrum runs from 165 to 181 cm⁻¹."]}, "run_times": {"this_property": ["Our DFT code, r²SCAN+rVV10 single point, 48 runs: from 14 s (15 atoms, 200 k-points) to 3.5 min (30 atoms, 100 k-points) on 16 vCPUs (AMD EPYC), summing to 85 min.", "Our DFT code, r²SCAN DFPT permittivity and Born charges with their ground state (15 atoms, 81 k-points, 200-point k-mesh for the density and further k-points of its own for the field's response): 84 s on 16 vCPUs (AMD EPYC).", "phonopy, phonon spectrum and thermal properties from given force constants (15 atoms): 2 s on 4 vCPUs (AMD EPYC).", "phonopy, phonon density of states from given force constants (15 atoms): 2 s on 4 vCPUs (AMD EPYC).", "phonopy, phonon dispersion from given force constants (15 atoms): 2 s on 4 vCPUs (AMD EPYC).", "Together these used 23 vCPU-hours."]}}